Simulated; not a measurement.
{"formula": "Ag2ZnSiS4", "space_group": "Pmn2_1", "property": "point defect", "of": {"defect": "P on Si's site"}, "method": {"name": "r²SCAN supercell at one k-point, searched from several starting structures in PBEsol, corrected for its size, and set against HSE06's band edges", "program": "VASP 6.6.1, with our DFT code for the band edges and the permittivity, and pydefect 0.10.1 for the correction"}, "notes": ["Charges from +1 to −1 were calculated, in a supercell of 48 atoms whose images lie 9.5 Å apart. There, at one mean-value k-point, away from Γ, VASP relaxed twelve defect structures with PBEsol, and then, with r²SCAN, the best at each charge that the defect held. A relaxation stops, often at its first step in the second functional, once it is predicted to gain under 4 meV more in the first or 8 meV in the second, and that gain is counted. One that runs out of steps may have up to 50 meV left. The size correction (after Kumagai and Oba) uses a static permittivity of 7.9 to 8.8 by axis.", "The remaining notes are on the crystal's structure and ground state.", "r²SCAN puts Cu's and Ag's filled d levels too high, so such a compound's gap is typically 0.6 to 1.1 eV too narrow, and can close."], "caution": "Some of these results are doubtful; see the notes after them.", "values": {"host_band_gap_eV": 2.54, "stable_charges": [1, -1], "transition_levels": [{"charges": "+1/-1", "above_valence_band_eV": 1.74, "below_conduction_band_eV": 0.8}], "formation_energy_with_fermi_level_at_valence_band_top_eV": {"+1": -0.23, "0": 1.63, "-1": 3.24}, "formation_energy_with_fermi_level_in_mid_gap_eV": 1.04, "growth_for_these_energies": {"favours_the_defect": "most", "chemical_potentials_from_elements_at_0_K_eV": {"P": -0.07, "Si": -1.31}, "in_equilibrium_with": ["solid SiS₂ from the Materials Project", "solid ZnS from the Materials Project", "solid Ag₃P₁₁ from the Materials Project", "solid Ag₃PS₄ from the Materials Project"]}, "capture_of_a_carrier": {"charge_before": -1, "captures": "hole", "zero_phonon_line_eV": 1.61, "relaxation_energy_eV": 0.87, "mean_phonon_energy_meV": 11, "huang_rhys_factor": 81.9, "classical_barrier_to_nonradiative_capture_eV": 0.15, "emission_peak_if_radiative_eV": 0.73, "emission_width_at_300_K_eV": 0.5}}, "structure": {"cell": {"a": 7.321, "b": 7.045, "c": 6.444}, "sites": [["Ag", "4b", 0.2395, 0.1662, 0], ["Zn", "2a", 0, 0.3614, 0.4809], ["Si", "2a", 0, 0.6637, 0.9849], ["S", "2a", 0, 0.3909, 0.8452], ["S", "2a", 0, 0.6522, 0.3152], ["S", "4b", 0.2387, 0.8196, 0.8904]], "relaxed_in": "r²SCAN", "starting_structure": "a calculated one from the Open Quantum Materials Database"}, "ground_state": {"method": "r²SCAN", "program": "our DFT code", "energy_above_hull_meV_per_atom": 14, "magnetic_order": "none"}, "notes_on_the_results": {"notes": ["Aligned by the mean electrostatic potential, HSE06's valence-band top lies 0.50 eV below r²SCAN's, and its conduction-band bottom 0.20 eV above r²SCAN's, whose gap is 1.84 eV with the supercell's settings. Unless it is said below, a deep level stays put while those edges move, so its depth changes by that edge's shift.", "The level (+1/−1) takes more than one electron at once (negative U), and there the charge 0 lies 0.13 eV higher.", "At a charge of +1, it has 4 S at 2.05 to 2.10 Å, where Si had 4 S at 2.12 to 2.15 Å. At a charge of −1, it has 3 S at 2.14 Å, where Si had 4 S at 2.12 to 2.15 Å (of which 1 S is now 3.58 Å away), and lies 1.4 Å off the site.", "At a charge of −1 the defect can capture a hole from the valence-band top, which frees 1.61 eV. The atoms then move, by 11.7 amu^½ Å in mass-weighted distance, and give 0.87 eV to phonons, so the emission peaks at 0.73 eV. Of that relaxation, 0.09 eV is the correction for the cell's size, mostly for the ions' polarisation beyond it. The motion and its forces are only those within the cell. By the forces that set off that motion, the phonons' mean energy is 11 meV, and so the Huang–Rhys factor is 82. That makes the band 0.23 eV wide at half its height in the cold, and 0.50 eV at 300 K. The two states' parabolas cross 0.15 eV up, which is the classical barrier to capture without light. Any error in HSE06's gap passes into these energies. This capture is at the level (0/−1), 1.61 eV above the valence-band top and 0.93 eV below the conduction-band bottom. That isn't among the levels above, since the state at a charge of 0 misses being stable by 0.13 eV where it comes nearest. In that state, with one unpaired electron and 72% of the atoms' spin on two S and one P, it has 4 S at 2.15 to 2.29 Å, where Si had 4 S at 2.12 to 2.15 Å. Stiff modes rule the phonons' mean energy, so the Huang–Rhys factor is a lower bound. In our tests in GaN, this method's emission peaks were 0.15 to 0.9 eV too low.", "These further numbers aren't settled. At a charge of 0 the search for a trapped electron found one that is bound by 0.84 eV, but only 23% of it lies on its leading atom. The distortion that traps the electron costs 0.85 eV, so that its light would peak at 0.85 eV.", "With the Fermi level less than 0.23 eV above the valence-band top its energy is below zero, so it would form until it had pushed the Fermi level back.", "Only the nearest neighbours are listed, so longer bonds may be left out. HSE06 often makes so wide a gap too narrow, by a few tenths of an eV or, in the widest, by over 2 eV, so levels may lie further from one edge or both than is given, and one just inside the true gap may be missed. The edges' error also passes into the formation energies of charged states, and of those with a shallow or localised carrier.", "The remaining notes are on the crystal's structure and ground state.", "The crystal lies 14 meV per atom above another structure of this formula, one from the Materials Project in space group Pc."], "on_the_method": {"known_error": "Twenty donors' levels were 0.15 eV from measured ones on average, but the seven deeper than 0.1 eV were 0.4 off and the worst 1.4; formation energies were 0.5 eV off for Schottky and Frenkel pairs, nearly all in halides, and a like calculation of neutral oxygen vacancies was 0.8 eV off."}}, "run_times": {"this_property": ["Our DFT code, r²SCAN single point (16 atoms, 36 k-points): 12 s on 4 vCPUs (AMD EPYC).", "Our DFT code, HSE06 single point (16 atoms, 36 k-points): 84 s on 16 vCPUs (AMD EPYC).", "Our DFT code, r²SCAN single point with band energies (16 atoms, 54 k-points, bands at 4 k-points): 16 s on 4 vCPUs (AMD EPYC).", "Our DFT code, r²SCAN DFPT Γ-point phonons, permittivity and Born charges with their ground state (16 atoms, 48 k-points, 150-point k-mesh for the density and further k-points of its own for the field's response): 2.2 min on 16 vCPUs (AMD EPYC).", "pydefect, finite-size charge corrections, 17 runs: 1 to 3 s each on 4 vCPUs (AMD EPYC), summing to 32 s.", "Its runs, timed or not, include those on the perfect crystal, and any on an element, but not those behind its hull of competing phases."]}}